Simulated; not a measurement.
{"formula": "Mg7Si4O14(OH)2", "space_group": "C2", "property": "the elastic constants, and the bulk, shear and Young's moduli", "method": {"name": "small strains, starting from the crystal as relaxed in PBE", "program": "our DFT code", "run_in": "PBE", "as_run": ["Our DFT code strained the relaxed crystal, in PBE."], "by_quantity": ["elastic constant C₁₁, elastic constant C₁₂, elastic constant C₁₃, elastic constant C₃₃, elastic constant C₄₄, elastic constant C₆₆: PBE; in the model cell's axes, which needn't be the real crystal's"], "in_general": "The cell is strained slightly along each independent direction, its atoms are relaxed, and the elastic constants are read from the stresses, in the ground state's own method and magnetic order. The moduli are Hill's means for a dense polycrystal at 0 K. They say how a perfect crystal gives at first, and nothing of when it yields or breaks. Our DFT code, VASP or ABINIT gives the forces and stresses, and our own scripts fit the constants to them. Outside our DFT code they also relax the atoms, and they correct VASP's stress for its cutoff.", "caveats": ["Real hydrous wadsleyite has its Mg vacancies mostly on one site, at random, with H on the O beside them. This is an ordered model of it."]}, "notes": ["Our DFT code strained the relaxed crystal, in PBE."], "values": {"bulk_modulus_in_GPa": 129, "shear_modulus_in_GPa": 83, "Young's_modulus_in_GPa": 204}, "structure": {"cell": {"a": 10.332, "b": 11.735, "c": 5.727, "beta": 126.46}, "sites": [["Mg", "2a", 0, 0, 0], ["Mg", "2a", 0, 0.2697, 0], ["Mg", "2b", 0, -0.0091, 0.5], ["Mg", "4c", 0.2201, 0.6348, 0.9796], ["Mg", "4c", 0.2253, 0.3787, -0.0564], ["H", "4c", 0.0674, 0.1674, 0.411], ["Si", "4c", 0.1378, 0.5061, 0.3819], ["Si", "4c", 0.1353, 0.7615, 0.3905], ["O", "4c", 0.0115, 0.4016, 0.2521], ["O", "4c", 0.0056, 0.8687, 0.2542], ["O", "4c", 0.0191, 0.1284, 0.7691], ["O", "4c", 0.0359, 0.6335, 0.2887], ["O", "4c", 0.2489, 0.5078, 0.2594], ["O", "4c", 0.2512, 0.5092, 0.7434], ["O", "4c", 0.2424, 0.7546, 0.2667], ["O", "4c", 0.2482, 0.7604, 0.7514]], "relaxed_in": "PBE", "starting_structure": "a guess, made by putting two H in place of one Mg in eight in wadsleyite from the Crystallography Open Database"}, "notes_on_the_results": {"notes": ["Elastic constants in GPa (atoms relaxed under strains of about 1%, x along a and y in the plane of a and b): C₁₁ = 233, C₁₂ = 59.0, C₁₃ = 78.6, C₂₂ = 268, C₂₃ = 64.7, C₃₃ = 257, C₄₄ = 79.6, C₅₅ = 80.3, C₆₆ = 75.3, C₁₅ = −25.4, C₂₅ = 13.2, C₃₅ = −12.0, C₄₆ = 3.4.", "A polycrystal, by Hill's mean: bulk modulus 129 GPa, shear modulus 82.7 GPa, Young's modulus 204 GPa, Poisson's ratio 0.24."]}, "run_times": {"this_calculation": ["Our DFT code, PBE relaxation in a fixed cell for the elastic constants, 9 runs (29 atoms, 72 k-points): from 11 s (2 steps) to 59 s (5 steps) on 16 vCPUs, summing to 4.3 min."]}}